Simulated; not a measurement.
{"formula": "V3AuN", "space_group": "Pm-3m", "property": "magnetic ground state among collinear orders", "method": {"name": "r²SCAN", "program": "dft", "known_error": "On metals of V to Ni other than oxides and halides in our tests, it told rightly whether a magnet has a net moment or is an antiferromagnet in 82 of 96, made strong magnets' net moments 14% too large on average, and gave moments to 13 of 22 that have no magnetic order."}, "notes": ["The moments are spins alone, and a site's is that within a sphere whose radius is about 0.4 of its atom's shortest bond.", "The values with spin–orbit coupling rest on a further run, with no atom moved and the spins started along c. All the others leave it out.", "r²SCAN can give a metal moments that are too large, or that the real one lacks, and can choose the wrong order."], "caution": "Some of these results are doubtful; see the notes after them.", "structure": {"cell": {"a": 3.994}, "sites": [["V", "3c", 0, 0.5, 0.5], ["Au", "1a", 0, 0, 0], ["N", "1b", 0.5, 0.5, 0.5]], "relaxed_in": "r²SCAN", "starting_structure": "a calculated one from the Alexandria database"}, "values": {"magnetic_order": "antiferromagnetic", "kind_of_order_is_decided_in_this_method": true, "net_moment_μB_per_formula_unit": 0.0, "site_moments_μB": {"V": [1.11, -1.11]}, "with_spin_orbit": {"sizes_of_spin_moments_μB": {"V": 1.11}}, "without_it_on_the_same_k_points": {"sizes_of_spin_moments_μB": {"V": 1.11}}, "list_of_orders": [{"order": "the ground state's order (spins opposed in half of the V–V pairs at 2.82 Å and all of the bridged V–V pairs at 3.98 Å)", "energy_meV_per_magnetic_atom": -53}, {"order": "spins opposed in 2/3 of the V–V pairs at 2.82 Å and 1/3 of the bridged V–V pairs at 3.98 Å", "energy_meV_per_magnetic_atom": -48}, {"order": "spins opposed in 2/3 of the V–V pairs at 2.82 Å and none of the bridged V–V pairs at 3.98 Å", "energy_meV_per_magnetic_atom": -44}, {"order": "parallel spins", "energy_meV_per_magnetic_atom": 0}]}, "ground_state": {"method": "r²SCAN", "program": "dft", "energy_above_hull_meV_per_atom": 0}, "notes_on_the_results": {"notes": ["By their coarse meshes of k-points, the list's energies can be several meV off.", "Spins are opposed in half of the V–V pairs at 2.82 Å and in all at 3.99 Å. The spins form alternating (111) layers, 2.3 Å apart. The pairs that N bridges at over 140° are V–N–V at 3.99 Å (180°), all opposed.", "This is the lowest state found from six collinear starts. The list's distances and energies, per V, are from rougher runs with fewer k-points, on the structure relaxed from parallel spins. With the two compared states relaxed and with the full k-points, this state lies 59 meV per V below parallel spins. The list leaves out further states, from −38 up.", "In its magnetic order, a distortion strains the crystal by up to 1.4%, which is averaged out in the structure that is given."]}}